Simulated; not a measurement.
{"formula": "C12H8CuIN2", "space_group": "P-1", "property": "electric field gradients and quadrupole couplings", "method": {"name": "r²SCAN+rVV10", "program": "dft", "known_error": "In our tests on 74 crystals, 83 quadrupole couplings of various elements lay typically 10% from the measured ones, and within 25% four times in five, though small ones can be far off."}, "notes": ["The gradients are for atoms at rest. Vzz is the tensor's principal value of largest size. A coupling is the size of eQVzz/h, for the isotope's tabulated quadrupole moment Q (Stone, IAEA, INDC(NDS)-0833, 2021). A site's number counts its element's sites in the structure's order.", "Spin–orbit coupling is left out, which can move the gradients at and beside I. In our tests it moved some heavy elements' by next to nothing, and Bi's in Bi₂Se₃ by over half.", "Our tests had no ²H, and no ¹⁴N in a molecule. Where water or a CH₃, NH₃ or NH₄ group turns, a measured coupling is an average, and can be far smaller.", "The remaining notes are on the crystal's structure and ground state.", "r²SCAN binds monovalent Cu in halides too weakly against divalent Cu and the metal, by 0.3 to 0.5 eV for each Cu atom in our tests against measurement. So it makes the real CuCl, CuBr and CuI unstable, and halides with less Cu too stable.", "r²SCAN+rVV10 puts Cu's and Ag's filled d levels too high, so such a compound's gap is typically 0.6 to 1.1 eV too narrow, and can close."], "caution": "Some of these results are doubtful; see the notes after them.", "values": {"sites": {"N1": {"Vzz_1e21_V_per_m2": -7.28, "asymmetry": 0.15, "isotope": "14N", "quadrupole_coupling_size_MHz": 3.6, "highest_NQR_line_MHz": 2.84}, "N2": {"Vzz_1e21_V_per_m2": -7.45, "asymmetry": 0.17, "isotope": "14N", "quadrupole_coupling_size_MHz": 3.68, "highest_NQR_line_MHz": 2.92}, "H1": {"Vzz_1e21_V_per_m2": 2.83, "asymmetry": 0.07, "isotope": "2H", "quadrupole_coupling_size_MHz": 0.195, "highest_NQR_line_MHz": 0.15}, "H2": {"Vzz_1e21_V_per_m2": 2.77, "asymmetry": 0.05, "isotope": "2H", "quadrupole_coupling_size_MHz": 0.191, "highest_NQR_line_MHz": 0.146}, "H3": {"Vzz_1e21_V_per_m2": 2.82, "asymmetry": 0.07, "isotope": "2H", "quadrupole_coupling_size_MHz": 0.195, "highest_NQR_line_MHz": 0.149}, "H4": {"Vzz_1e21_V_per_m2": 2.8, "asymmetry": 0.06, "isotope": "2H", "quadrupole_coupling_size_MHz": 0.193, "highest_NQR_line_MHz": 0.148}, "H5": {"Vzz_1e21_V_per_m2": 2.83, "asymmetry": 0.06, "isotope": "2H", "quadrupole_coupling_size_MHz": 0.195, "highest_NQR_line_MHz": 0.149}, "H6": {"Vzz_1e21_V_per_m2": 2.76, "asymmetry": 0.07, "isotope": "2H", "quadrupole_coupling_size_MHz": 0.191, "highest_NQR_line_MHz": 0.147}, "H7": {"Vzz_1e21_V_per_m2": 2.89, "asymmetry": 0.06, "isotope": "2H", "quadrupole_coupling_size_MHz": 0.2, "highest_NQR_line_MHz": 0.153}, "H8": {"Vzz_1e21_V_per_m2": 2.83, "asymmetry": 0.08, "isotope": "2H", "quadrupole_coupling_size_MHz": 0.196, "highest_NQR_line_MHz": 0.151}, "Cu": {"Vzz_1e21_V_per_m2": 6.13, "asymmetry": 0.26, "Vzz_axis": "at 87° to its shortest bond (to N)", "isotope": "63Cu", "quadrupole_coupling_size_MHz": 32.6, "highest_NQR_line_MHz": 16.5}, "C1": {"Vzz_1e21_V_per_m2": -2.15, "asymmetry": 0.99}, "C2": {"Vzz_1e21_V_per_m2": 2.87, "asymmetry": 0.12}, "C3": {"Vzz_1e21_V_per_m2": 2.88, "asymmetry": 0.67}, "C4": {"Vzz_1e21_V_per_m2": 2.13, "asymmetry": 0.95}, "C5": {"Vzz_1e21_V_per_m2": 3.65, "asymmetry": 0.15}, "C6": {"Vzz_1e21_V_per_m2": 3.0, "asymmetry": 0.36}, "C7": {"Vzz_1e21_V_per_m2": 2.91, "asymmetry": 0.09}, "C8": {"Vzz_1e21_V_per_m2": 2.93, "asymmetry": 0.12}, "C9": {"Vzz_1e21_V_per_m2": 2.97, "asymmetry": 0.38}, "C10": {"Vzz_1e21_V_per_m2": 3.32, "asymmetry": 0.2}, "C11": {"Vzz_1e21_V_per_m2": 3.01, "asymmetry": 0.11}, "C12": {"Vzz_1e21_V_per_m2": 2.91, "asymmetry": 0.66}, "I": {"Vzz_1e21_V_per_m2": 33.0, "asymmetry": 0.32, "isotope": "127I", "quadrupole_coupling_size_MHz": 549, "highest_NQR_line_MHz": 161}}}, "structure": {"cell": {"a": 7.353, "b": 9.219, "c": 8.929, "alpha": 97.96, "beta": 101.93, "gamma": 110}, "sites": [["N", "2i", 0.076, 0.2375, 0.3018], ["N", "2i", 0.2729, 0.4486, 0.1549], ["H", "2i", 0.0343, 0.1631, 0.5026], ["H", "2i", 0.0719, 0.4238, 0.7101], ["H", "2i", 0.1978, 0.8451, 0.3098], ["H", "2i", 0.2797, 0.0725, 0.633], ["H", "2i", 0.3674, 0.6551, 0.8781], ["H", "2i", 0.3664, 0.0473, 0.1778], ["H", "2i", 0.4082, 0.128, 0.9263], ["H", "2i", 0.4907, 0.6614, 0.1649], ["Cu", "2i", 0.3456, 0.4273, 0.3839], ["C", "2i", -0.0043, 0.7904, 0.8564], ["C", "2i", 0.0304, 0.3066, 0.9021], ["C", "2i", 0.025, 0.8639, 0.6241], ["C", "2i", 0.1074, 0.3239, 0.0652], ["C", "2i", 0.1274, 0.4298, 0.8344], ["C", "2i", 0.1414, 0.8316, 0.1843], ["C", "2i", 0.1695, 0.9226, 0.9446], ["C", "2i", 0.2002, 0.9973, 0.7011], ["C", "2i", 0.2363, 0.9424, 0.1107], ["C", "2i", 0.2718, 0.0273, 0.8621], ["C", "2i", 0.2908, 0.5594, 0.9286], ["C", "2i", 0.3596, 0.5633, 0.0878], ["I", "2i", 0.3845, 0.6926, 0.5482]], "relaxed_in": "r²SCAN+rVV10", "starting_structure": "a measured one from the Crystallography Open Database"}, "ground_state": {"method": "r²SCAN+rVV10", "program": "dft", "energy_above_hull_meV_per_atom": 197, "magnetic_order": "none"}, "notes_on_the_results": {"notes": ["By Löwdin's projections, Cu's d orbitals hold 9.80 electrons, and dxy + dx²−y² − (dxz + dyz)/2 − dz² is +0.05, with z along the axis of Vzz. These counts move charge from anions to cations, so they compare only between sites with like neighbours, and to about 0.03 electron. A positive imbalance makes Vzz more positive, but uneven p orbitals, which aren't counted, often outweigh it.", "Where the asymmetry is near 1, Vzz's sign and axis say little."]}, "run_times": {"this_property": ["r²SCAN+rVV10 single point with electric field gradients (48 atoms, 80 k-points): 58 s on 16 vCPUs (Intel Xeon).", "r²SCAN+rVV10 single point (48 atoms, 80 k-points): 80 s on 16 vCPUs (Intel Xeon).", "Together these used 37 vCPU-minutes."]}}